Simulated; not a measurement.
{"formula": "TaV2Te6", "space_group": "C2/m", "property": "magnetic moments under pressure", "method": {"name": "r²SCAN+rVV10, from cells of slightly less and more volume with the shape and atoms relaxed, at 0 K", "program": "dft", "known_error": "In our tests of r²SCAN on three strongly magnetic metals, the net moment's fall with pressure was within 12% of the measured one in two of them, but three times too small in YFe₂, and in 29 crystals whose d ln m/d ln V was 1 or more, another meta-GGA found no magnetic order in half, and typically differed by a factor of two in the rest."}, "notes": ["Its molecules, chains or layers are only weakly bound to one another, so the modulus, and any slope per GPa, is rough.", "The values leave out spin–orbit coupling.", "The remaining notes are on the crystal's structure and ground state.", "r²SCAN+rVV10 can give a metal moments that are too large, or that the real one lacks, and can choose the wrong order."], "caution": "The crystal's structure or ground state is in some doubt; see the notes after the results.", "structure": {"cell": {"a": 14.042, "b": 3.764, "c": 10.917, "beta": 120.84}, "sites": [["Ta", "2a", 0, 0, 0], ["V", "4i", 0.3281, 0, 0.6535], ["Te", "4i", 0.0056, 0, 0.2559], ["Te", "4i", 0.3327, 0, 0.4139], ["Te", "4i", 0.3305, 0, 0.9107]], "relaxed_in": "r²SCAN+rVV10", "starting_structure": "a calculated one from the Alexandria database"}, "values": {"log_moment_slope_with_log_volume": 0.47, "hydrostatic_bulk_modulus_GPa": 27.8}, "ground_state": {"method": "r²SCAN+rVV10", "program": "dft", "energy_above_hull_meV_per_atom": 62, "magnetic_order": "ferromagnetic", "kind_of_order_is_decided_in_this_method": false}, "notes_on_the_results": {"notes": ["With 2% less and more volume (steps of 0.02 in ln V), and the shape and atoms relaxed, in the same magnetic order, the pressure changes by +0.61 and −0.50 GPa, which is a bulk modulus of 27.8 GPa. Each 1% of volume changes a by 0.60%, b by 0.20% and c by 0.36%, and the angles too.", "The integral of the spin density's size, which is 0.58 μB per atom, changes by −0.97% when squeezed and by +0.91% when stretched, so d ln m/d ln V is 0.47. The net moment changes by −0.009 and +0.005 μB per formula unit.", "The remaining notes are on the crystal's structure and ground state.", "Another structure of this formula, one from OQMD in space group C2/m too but with its atoms arranged differently, lies 5 meV per atom below the crystal.", "The magnetic order is undecided, since the lowest states are too close to rank with confidence.", "Spin–orbit coupling takes the ground state's density of states at the Fermi level from 0.28 to 0.23 per eV per atom."]}, "run_times": {"this_property": ["r²SCAN+rVV10 relaxation in a fixed cell, 9 runs (9 atoms, 400 k-points, spin-polarised): from 34 s (5 steps) to 98 s (4 steps) on 16 vCPUs, summing to 8.3 min."]}}